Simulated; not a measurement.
{"formula": "Ti2Ni2AlSb", "space_group": "I-42d", "property": "Seebeck coefficient against doping and temperature", "of": {"carriers": "electrons"}, "method": {"name": "Boltzmann equation at a constant relaxation time, on HSE06's bands with spin–orbit coupling, as our own script fitted them to its levels and r²SCAN's", "program": "The DFT code and BoltzTraP2 26.3.1", "known_error": "In our tests on 16 doped crystals with gaps under 1 eV in r²SCAN, it missed 66 measured coefficients by 20 μV/K in the median, and nine in ten by under 70."}, "notes": ["BoltzTraP2 interpolated the bands from 193 k-points that symmetry leaves distinct, and misses further points near the edges by about 2 meV.", "In an intermetallic compound of a transition metal, HSE06 can make the gap far too wide.", "Each mass is that of one parabolic band with as many electrons and the same conductivity or Seebeck coefficient. Those are of the electrons alone, and count the undoped crystal's own among them.", "The values without an axis are for grains of all orientations side by side.", "While one sign of carrier conducts, the coefficient depends on how the relaxation time changes with energy, and not on its length. The second set of values has scattering in proportion to the density of states, which in doped crystals missed measurements by more, nearly always falling short, and sometimes had the wrong sign.", "The highest power factor is sought among the dopings of 10¹⁷ to 10²¹ per cm³ that give the coefficient the carriers' own sign, and leave the Fermi level within 0.5 eV of the gap.", "Doping only moves the Fermi level in the static crystal's bands, which is crude at 10²¹ per cm³. Phonon drag and polarons are left out, and whether the crystal can be so doped or so heated isn't calculated.", "The remaining notes are on the crystal's structure and ground state.", "In an intermetallic compound, boride, carbide or silicide of a transition metal, the gap in r²SCAN can be too wide as well as too narrow."], "structure": {"cell": {"a": 5.797, "c": 11.597}, "sites": [["Ti", "8c", 0, 0, 0.2432], ["Ni", "8d", 0.2422, 0.25, 0.125], ["Al", "4a", 0, 0, 0], ["Sb", "4b", 0, 0, 0.5]], "relaxed_in": "r²SCAN", "starting_structure": "a calculated one from the Open Quantum Materials Database"}, "values": {"net_doping_per_cm3": [1e+18, 1e+19, 1e+20, 1e+21], "seebeck_coefficient_microvolt_per_K": {"300 K": [-535, -341, -170, -46], "600 K": [-621, -443, -252, -91], "900 K": [-331, -432, -303, -129]}, "seebeck_coefficient_with_scattering_by_density_of_states_microvolt_per_K": {"300 K": [-424, -235, -102, -21], "600 K": [-553, -362, -183, -50], "900 K": [-452, -406, -237, -78]}, "seebeck_coefficient_by_axis_microvolt_per_K": {"a": {"300 K": [-522, -330, -163, -49], "600 K": [-616, -440, -250, -95], "900 K": [-325, -430, -304, -133]}, "c": {"300 K": [-572, -375, -184, -39], "600 K": [-631, -452, -256, -82], "900 K": [-344, -434, -300, -120]}}, "conductivity_over_relaxation_time_1e18_per_ohm_m_s": {"300 K": [0.042, 0.42, 4.0, 34], "600 K": [0.04, 0.38, 3.8, 32], "900 K": [0.23, 0.44, 3.5, 31]}, "conductivity_over_relaxation_time_by_axis_1e18_per_ohm_m_s": {"a": {"300 K": [0.047, 0.46, 4.2, 35], "600 K": [0.042, 0.4, 3.9, 34], "900 K": [0.24, 0.45, 3.6, 32]}, "c": {"300 K": [0.032, 0.32, 3.6, 33], "600 K": [0.036, 0.35, 3.5, 30], "900 K": [0.21, 0.4, 3.2, 28]}}, "undoped_seebeck_coefficient_microvolt_per_K": {"600 K": -377, "900 K": -299}, "undoped_seebeck_coefficient_with_scattering_by_density_of_states_microvolt_per_K": {"600 K": -656, "900 K": -455}, "undoped_seebeck_coefficient_by_axis_microvolt_per_K": {"a": {"600 K": -367, "900 K": -293}, "c": {"600 K": -400, "900 K": -314}}, "undoped_conductivity_over_relaxation_time_1e18_per_ohm_m_s": {"600 K": 0.0095, "900 K": 0.21}, "undoped_conductivity_over_relaxation_time_by_axis_1e18_per_ohm_m_s": {"a": {"600 K": 0.01, "900 K": 0.22}, "c": {"600 K": 0.0085, "900 K": 0.19}}, "undoped_carriers_of_each_sign_per_cm3": {"600 K": 1.9e+17, "900 K": 4.9e+18}, "fermi_level_above_the_conduction_band_bottom_eV": {"300 K": [-0.08, -0.02, 0.06, 0.23], "600 K": [-0.24, -0.12, 0.01, 0.21], "900 K": [-0.29, -0.23, -0.05, 0.19]}, "conductivity_mass_in_electron_masses": {"300 K": [0.67, 0.68, 0.7, 0.82], "600 K": [0.74, 0.74, 0.75, 0.87], "900 K": [0.8, 0.81, 0.82, 0.92]}, "seebeck_mass_in_electron_masses": {"300 K": [1.4, 1.4, 1.6, 1.5], "600 K": [1.6, 1.6, 1.6, 1.6], "900 K": [1.6, 1.6, 1.6, 1.7]}, "highest_power_factor_over_relaxation_time_1e10_W_per_m_K2_s": {"300 K": 12, "600 K": 31, "900 K": 52}, "doping_at_that_power_factor_per_cm3": {"300 K": 2e+20, "600 K": 4e+20, "900 K": 7e+20}, "seebeck_coefficient_at_that_power_factor_microvolt_per_K": {"300 K": -128, "600 K": -148, "900 K": -149}, "gap_of_these_bands_eV": 0.79}, "ground_state": {"method": "r²SCAN", "program": "dft", "energy_above_hull_meV_per_atom": 0, "magnetic_order": "none"}, "notes_on_the_results": {"notes": ["The bands are r²SCAN's, corrected by a fit to HSE06's own levels at 35 k-points. Near the edges the fit misses a point that is left out of it by about 5 meV, on average.", "The bands have a gap of 0.79 eV, against a gap of 0.69 eV in r²SCAN with spin–orbit coupling. HSE06 was made self-consistent on a thin k-mesh, which can widen a narrow gap by about 0.05 eV.", "Within 0.3 eV of their bottom, the conduction bands have minima at Γ (one valley) and at the zone-boundary point k = (0, 0, 1) (one valley, shared by 2 bands, 0.04 eV higher). Here k is in the reciprocal axes of the conventional cell. Valleys with a barrier of under 15 meV between them count as one.", "The undoped crystal's own electrons and holes change the coefficient by 10 μV/K or more up to 10¹⁸ per cm³ at 600 K and up to 10¹⁹ at 900 K, and the second set's often at heavier doping and lower temperature too. Those values hang on the gap, and on giving electrons and holes the same relaxation time.", "The undoped values hang on the gap, and the coefficient above all on the assumption that electrons and holes have the same relaxation time. At 300 K the gap is too wide for the sums to give them."]}, "run_times": {"this_property": ["r²SCAN+SOC single point with band energies, 7 runs (12 atoms, 5×5×5 k-mesh): from 12 s (bands at 6 k-points) to 33 s (bands at 54 k-points) on 16 vCPUs (AMD EPYC), summing to 2.6 min.", "Gaussian-process model of a hybrid's correction to the bands, 3 runs: 1 to 2 s each on 4 vCPUs (Intel Xeon), summing to 5 s.", "HSE06+SOC single point with band energies, 2 runs (12 atoms, 16 k-points, light settings): 2.3 min (bands at 12 k-points) and 4.2 min (bands at 18 k-points) on 16 vCPUs (AMD EPYC).", "BoltzTraP2, band interpolation and Boltzmann transport (12 atoms, 26 bands, 193 irreducible k-points): 8 s on 4 vCPUs (Intel Xeon).", "BoltzTraP2, band interpolation and search for valleys (12 atoms, 26 bands, 193 irreducible k-points): 3 s on 4 vCPUs (Intel Xeon).", "Together these used 2.4 vCPU-hours."]}}